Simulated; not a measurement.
{"material": "IrSi on diamond(111)", "family": "contacts to diamond", "design": {"semiconductor": "diamond", "face": "(111)", "contact": "IrSi", "termination": null}, "name": "IrSi on diamond(111)", "semiconductor": "diamond", "semiconductor_face": "(111)", "contact": "IrSi", "contact_structure": "MnP type", "contact_space_group": "Pnma", "spin": "none, so any magnetic order is left out", "terminating_element": null, "segregated_element": null, "method": "Periodic cells of alternating semiconductor and contact, each with two interfaces and its own orientation of the contact, which takes the strain. The learned potential PET-MAD chose each cell's endings and arrangement. Our DFT code then relaxed all but the semiconductor's middle in r²SCAN (PAW, 480 eV). A barrier joins r²SCAN's Fermi level to the bulk's HSE06 band edges through the electrostatic potential in that middle, with spin–orbit coupling in the valence edge. It and the interface energy are means of the cell's two interfaces. The interface energy is against the bulk semiconductor and the strained contact, whose strain energy is the learned potential's, at the chemical potentials given, which are in the middle of any range that is left free, and against the pure element for any added atoms. That with no reservoir has each cell at the potentials that favour it least, of those that the two crystals allow. A relaxation has settled once its forces are under 0.12 eV/Å and the next step promises under 0.03 eV, or once they are under 0.35 eV/Å and two steps have gained under 0.03 eV.", "check_against_measurements": {"summary": "This method failed its comparison with measurements on such contacts. Against published hole barriers of 38 contacts on bare or terminated diamond, it was 0.62 eV off (root mean square), and 0.31 eV too high on average. The difference between two contacts or terminations was 0.66 eV off, which ties with the 0.67 eV of predicting none. Compounds and interface energies are unchecked. That comparison came before terminated faces were made to keep their order, and a rerun of most of those cases was no better. The calculated gap is 5.30 eV, against a measured 5.47 (as quoted by Baumann and Nemanich, Journal of Applied Physics 83, 2072, 1998). So these values are this method's, and aren't known to be a real contact's.", "properties": {}}, "notes": ["with one cell, the barrier is that of the arrangement found, and another search could give a different one", "every interface is clean and at 0 K; the search lets the outer 3 to 4 Å of each crystal mix, which for a reactive metal can take up most or all of the contact, as that may be only 11 Å thick", "the search is short and can miss the lowest arrangement, and the barriers have no image lowering or band bending", "the k-mesh is shifted to leave out the zone's centre, so states at a band's very edge aren't sampled; a negative barrier means that the Fermi level lies in the band, and its size is rough", "VASP supplied the band edges' small steps from the k-mesh to the true extrema, and the spin–orbit shift"], "caution": "Some of these results are doubtful; see the notes after them.", "electron_barrier_eV": 4.59, "hole_barrier_eV": 0.71, "hse06_band_gap_eV": 5.3, "interface_energy_J_per_m2": 2.89, "interface_energy_with_no_reservoir_J_per_m2": 3.5, "values_are": "means over the cells", "cells_without_a_result": 0, "barrier_standard_error_eV": 0.14, "barrier_standard_error_is": "from the 0.14 eV by which such a contact's cells usually scatter", "chemical_potentials_against_the_elements_eV": {"C": 0.0, "Ir": -0.73, "Si": -0.73}, "cells": [{"contact_face": "(001)", "contact_strains_percent": [4.1, 2.4], "area_angstrom2": 38.4, "formula": "C126Ir16Si20", "electron_barrier_eV": 4.59, "hole_barrier_eV": 0.71, "interface_energy_J_per_m2": 2.89, "k_mesh": [6, 6, 1], "largest_force_eV_per_angstrom": 0.3, "relaxation_settled": true, "thickest_mixed_layer_angstrom": 0.0, "contact_atoms": 36, "contact_atoms_over_3.6_angstrom_from_the_semiconductors": 22, "structure_from_the_learned_potential": {"lattice_angstrom": [[-1.259, 6.541, 0.0], [-5.035, -4.361, 0.0], [-1.139, -4.541, 32.025]], "species": ["Si", "Si", "Ir", "Ir", "Ir", "Ir", "Si", "Si", "Si", "Si", "C", "C", "C", "C", "C", "C", "C", "C", "C", "C", "C", "C", "C", "C", "C", "C", "C", "C", "C", "C", "C", "C", "C", "C", "C", "C", "C", "C", "C", "C", "C", "C", "C", "C", "C", "C", "C", "C", "C", "C", "C", "C", "C", "C", "C", "C", "C", "C", "C", "C", "C", "C", "C", "C", "C", "C", "C", "C", "C", "C", "C", "C", "C", "C", "C", "C", "C", "C", "C", "C", "C", "C", "C", "C", "C", "C", "C", "C", "C", "C", "C", "C", "C", "C", "C", "C", "C", "C", "C", "C", "C", "C", "C", "C", "C", "C", "C", "C", "C", "C", "C", "C", "C", "C", "C", "C", "C", "C", "C", "C", "C", "C", "C", "C", "C", "C", "C", "C", "C", "C", "C", "C", "C", "C", "C", "C", "Si", "Si", "Si", "Si", "Ir", "Ir", "Ir", "Ir", "Si", "Si", "Si", "Si", "Ir", "Ir", "Ir", "Ir", "Si", "Si", "Si", "Si", "Ir", "Ir", "Ir", "Ir", "Si", "Si"], "cartesian_positions_angstrom": [[-1.337, -0.676, -12.722], [-3.636, -2.678, -12.667], [-5.07, 1.446, -11.96], [-2.764, -1.442, -10.845], [-0.957, 0.735, -10.84], [-2.514, 2.862, -10.793], [-5.139, -1.476, -10.339], [-3.47, 0.706, -10.372], [-1.578, 5.012, -10.33], [-4.899, 3.024, -10.26], [-1.231, 0.726, -8.501], [-2.512, 2.908, -8.512], [-2.537, -1.446, -8.496], [-3.773, 0.728, -8.478], [-1.269, 5.077, -8.462], [-5.044, -1.433, -8.442], [-5.021, 2.91, -8.428], [-1.268, -0.721, -7.995], [-2.5, 1.455, -8.011], [-3.766, 3.642, -7.983], [-5.035, 1.451, -7.971], [-5.033, -2.903, -7.958], [-3.779, -0.72, -7.967], [-1.266, 3.631, -7.964], [-3.771, 3.639, -6.418], [-5.038, 1.452, -6.42], [-1.268, -0.721, -6.421], [-2.51, 1.457, -6.43], [-1.269, 3.635, -6.414], [-3.781, -0.718, -6.412], [-5.038, -2.906, -6.41], [-2.518, 0.005, -5.909], [-3.772, 2.181, -5.916], [-2.522, 4.366, -5.907], [-3.776, -2.174, -5.906], [-6.299, 2.18, -5.91], [-5.043, 0.005, -5.903], [-1.26, 2.183, -5.909], [-2.516, 0.007, -4.363], [-1.258, 6.543, -4.369], [-5.033, 0.003, -4.365], [-3.775, 2.181, -4.368], [-2.518, 4.364, -4.366], [-3.774, -2.18, -4.362], [-1.257, 2.183, -4.368], [-5.034, -1.45, -3.852], [-1.258, 5.09, -3.853], [-3.776, 0.73, -3.851], [-5.035, 2.907, -3.854], [-1.255, 0.731, -3.849], [-2.517, 2.908, -3.853], [-2.516, -1.449, -3.852], [-5.036, -1.454, -2.313], [-1.259, 5.088, -2.313], [-3.777, 0.727, -2.313], [-5.036, 2.907, -2.313], [-1.259, 0.727, -2.313], [-2.518, 2.907, -2.313], [-2.518, -1.454, -2.313], [-3.777, -0.727, -1.799], [-5.036, 1.454, -1.799], [-2.518, 1.454, -1.799], [-3.777, 3.634, -1.799], [-5.036, -2.907, -1.799], [-1.259, 3.634, -1.799], [-1.259, -0.727, -1.799], [-3.777, -0.727, -0.257], [-5.036, 1.454, -0.257], [-2.518, 1.454, -0.257], [-3.777, 3.634, -0.257], [-5.036, -2.907, -0.257], [-1.259, 3.634, -0.257], [-1.259, -0.727, -0.257], [-2.518, 0.0, 0.257], [-3.777, 2.18, 0.257], [-1.259, 2.18, 0.257], [-2.518, 4.361, 0.257], [-3.777, -2.18, 0.257], [-5.036, 0.0, 0.257], [-1.259, 6.541, 0.257], [-2.518, 0.0, 1.799], [-3.777, 2.18, 1.799], [-1.259, 2.18, 1.799], [-2.518, 4.361, 1.799], [-3.777, -2.18, 1.799], [-5.036, 0.0, 1.799], [-1.259, 6.541, 1.799], [-1.259, 0.727, 2.313], [-2.518, 2.907, 2.313], [-5.036, -1.454, 2.313], [-1.259, 5.088, 2.313], [-2.518, -1.454, 2.313], [-3.777, 0.727, 2.313], [-5.036, 2.907, 2.313], [-1.258, 0.727, 3.851], [-2.516, 2.908, 3.852], [-5.034, -1.451, 3.851], [-1.259, 5.09, 3.851], [-2.52, -1.454, 3.854], [-3.779, 0.725, 3.852], [-5.034, 2.907, 3.851], [-1.26, -0.727, 4.365], [-5.036, 1.452, 4.366], [-5.035, -2.907, 4.362], [-1.256, 3.636, 4.362], [-3.776, 3.634, 4.366], [-3.777, -0.727, 4.372], [-2.519, 1.453, 4.364], [-5.039, -2.904, 5.903], [-3.778, 3.637, 5.909], [-1.256, -0.721, 5.91], [-5.04, 1.453, 5.91], [-1.256, 3.643, 5.901], [-2.518, 1.461, 5.905], [-3.783, -0.727, 5.92], [-2.515, 4.364, 6.413], [-1.253, 2.19, 6.414], [-6.288, 2.184, 6.419], [-3.789, -2.187, 6.424], [-3.782, 2.181, 6.414], [-2.521, 0.01, 6.418], [-5.042, 0.002, 6.432], [-1.251, 2.184, 7.965], [-2.52, 4.362, 7.962], [-3.775, 2.182, 7.964], [-2.518, 0.008, 7.969], [-6.284, 2.176, 7.991], [-3.788, -2.182, 7.987], [-5.049, 0.006, 8.012], [-2.532, -1.45, 8.43], [-1.247, 0.737, 8.467], [-2.51, 2.89, 8.448], [-3.778, 0.736, 8.478], [-5.018, 2.904, 8.492], [-1.285, 5.091, 8.504], [-5.042, -1.45, 8.515], [-2.647, -1.547, 10.264], [-0.936, 0.822, 10.332], [-4.085, 0.772, 10.369], [-2.413, 2.943, 10.35], [-5.029, -1.382, 10.785], [-1.558, 5.097, 10.864], [-4.789, 2.92, 10.849], [-2.489, 0.048, 11.956], [-2.658, -2.37, 12.664], [0.07, -0.001, 12.724], [-1.119, 3.827, 13.105], [-3.557, 1.355, 13.725], [-3.981, -1.091, 14.1], [-1.153, 1.305, 14.266], [-2.934, 3.493, 14.675], [-5.709, 1.159, 14.85], [-4.237, -2.88, 15.636], [-1.892, -0.662, 15.475], [-4.462, -0.168, 16.382], [-1.782, 1.988, 16.535], [-2.0, 4.369, 17.358], [-4.253, 2.349, 17.184], [-4.73, -1.957, 17.908], [-2.514, 0.028, 17.747], [-2.554, -2.5, 18.922], [-0.1, -0.056, 18.313]]}, "structure_relaxed_in_r2scan": {"lattice_angstrom": [[-1.259, 6.541, 0.0], [-5.035, -4.361, 0.0], [-1.214, -4.24, 31.987]], "species": ["Si", "Si", "Ir", "Ir", "Ir", "Ir", "Si", "Si", "Si", "Si", "C", "C", "C", "C", "C", "C", "C", "C", "C", "C", "C", "C", "C", "C", "C", "C", "C", "C", "C", "C", "C", "C", "C", "C", "C", "C", "C", "C", "C", "C", "C", "C", "C", "C", "C", "C", "C", "C", "C", "C", "C", "C", "C", "C", "C", "C", "C", "C", "C", "C", "C", "C", "C", "C", "C", "C", "C", "C", "C", "C", "C", "C", "C", "C", "C", "C", "C", "C", "C", "C", "C", "C", "C", "C", "C", "C", "C", "C", "C", "C", "C", "C", "C", "C", "C", "C", "C", "C", "C", "C", "C", "C", "C", "C", "C", "C", "C", "C", "C", "C", "C", "C", "C", "C", "C", "C", "C", "C", "C", "C", "C", "C", "C", "C", "C", "C", "C", "C", "C", "C", "C", "C", "C", "C", "C", "C", "Si", "Si", "Si", "Si", "Ir", "Ir", "Ir", "Ir", "Si", "Si", "Si", "Si", "Ir", "Ir", "Ir", "Ir", "Si", "Si", "Si", "Si", "Ir", "Ir", "Ir", "Ir", "Si", "Si"], "cartesian_positions_angstrom": [[-1.27, -0.812, -12.712], [-3.518, -2.833, -12.706], [-5.056, 1.324, -11.952], [-2.801, -1.432, -10.932], [-0.966, 0.713, -10.878], [-2.513, 2.874, -10.856], [-5.149, -1.5, -10.349], [-3.398, 0.725, -10.33], [-1.634, 5.0, -10.304], [-4.915, 3.011, -10.279], [-1.227, 0.722, -8.502], [-2.513, 2.904, -8.486], [-2.539, -1.448, -8.484], [-3.765, 0.726, -8.471], [-1.27, 5.076, -8.456], [-5.043, -1.434, -8.444], [-5.02, 2.908, -8.432], [-1.269, -0.723, -7.995], [-2.496, 1.454, -8.002], [-3.763, 3.641, -7.993], [-5.031, 1.448, -7.973], [-5.029, -2.906, -7.97], [-3.777, -0.723, -7.976], [-1.269, 3.629, -7.964], [-3.764, 3.639, -6.421], [-5.033, 1.451, -6.424], [-1.266, -0.72, -6.424], [-2.51, 1.458, -6.429], [-1.265, 3.632, -6.412], [-3.774, -0.727, -6.421], [-5.035, -2.905, -6.419], [-2.519, 0.003, -5.914], [-3.772, 2.182, -5.916], [-2.516, 4.365, -5.909], [-3.771, -2.18, -5.913], [-6.293, 2.181, -5.914], [-5.035, 0.001, -5.909], [-1.258, 2.18, -5.906], [-2.52, 0.001, -4.368], [-1.262, 6.541, -4.368], [-5.036, -0.001, -4.365], [-3.777, 2.182, -4.368], [-2.52, 4.364, -4.366], [-3.776, -2.182, -4.367], [-1.26, 2.179, -4.365], [-5.037, -1.456, -3.854], [-1.26, 5.087, -3.853], [-3.777, 0.728, -3.855], [-5.037, 2.906, -3.856], [-1.262, 0.726, -3.853], [-2.518, 2.908, -3.855], [-2.519, -1.454, -3.853], [-5.036, -1.454, -2.313], [-1.259, 5.088, -2.313], [-3.777, 0.727, -2.313], [-5.036, 2.907, -2.313], [-1.259, 0.727, -2.313], [-2.518, 2.907, -2.313], [-2.518, -1.454, -2.313], [-3.777, -0.727, -1.799], [-5.036, 1.454, -1.799], [-2.518, 1.454, -1.799], [-3.777, 3.634, -1.799], [-5.036, -2.907, -1.799], [-1.259, 3.634, -1.799], [-1.259, -0.727, -1.799], [-3.777, -0.727, -0.257], [-5.036, 1.454, -0.257], [-2.518, 1.454, -0.257], [-3.777, 3.634, -0.257], [-5.036, -2.907, -0.257], [-1.259, 3.634, -0.257], [-1.259, -0.727, -0.257], [-2.518, 0.0, 0.257], [-3.777, 2.18, 0.257], [-1.259, 2.18, 0.257], [-2.518, 4.361, 0.257], [-3.777, -2.18, 0.257], [-5.036, 0.0, 0.257], [-1.259, 6.541, 0.257], [-2.518, 0.0, 1.799], [-3.777, 2.18, 1.799], [-1.259, 2.18, 1.799], [-2.518, 4.361, 1.799], [-3.777, -2.18, 1.799], [-5.036, 0.0, 1.799], [-1.259, 6.541, 1.799], [-1.259, 0.727, 2.313], [-2.518, 2.907, 2.313], [-5.036, -1.454, 2.313], [-1.259, 5.088, 2.313], [-2.518, -1.454, 2.313], [-3.777, 0.727, 2.313], [-5.036, 2.907, 2.313], [-1.258, 0.726, 3.853], [-2.518, 2.906, 3.854], [-5.036, -1.453, 3.854], [-1.259, 5.088, 3.854], [-2.518, -1.455, 3.855], [-3.778, 0.726, 3.855], [-5.036, 2.907, 3.853], [-1.259, -0.727, 4.367], [-5.035, 1.452, 4.367], [-5.034, -2.91, 4.365], [-1.259, 3.634, 4.362], [-3.777, 3.633, 4.368], [-3.776, -0.728, 4.369], [-2.518, 1.452, 4.365], [-5.034, -2.912, 5.908], [-3.78, 3.629, 5.913], [-1.258, -0.726, 5.912], [-5.035, 1.449, 5.913], [-1.26, 3.634, 5.904], [-2.514, 1.451, 5.909], [-3.78, -0.728, 5.919], [-2.518, 4.359, 6.417], [-1.248, 2.182, 6.412], [-6.286, 2.174, 6.429], [-3.786, -2.188, 6.421], [-3.777, 2.174, 6.42], [-2.516, 0.0, 6.425], [-5.044, -0.006, 6.428], [-1.247, 2.179, 7.963], [-2.521, 4.353, 7.967], [-3.773, 2.172, 7.976], [-2.52, 0.002, 7.974], [-6.281, 2.17, 8.0], [-3.787, -2.191, 7.991], [-5.053, -0.006, 8.004], [-2.53, -1.459, 8.43], [-1.247, 0.733, 8.456], [-2.505, 2.882, 8.441], [-3.784, 0.721, 8.473], [-5.01, 2.898, 8.486], [-1.287, 5.084, 8.5], [-5.038, -1.459, 8.484], [-2.64, -1.567, 10.276], [-0.887, 0.81, 10.311], [-4.136, 0.717, 10.343], [-2.4, 2.955, 10.338], [-5.048, -1.424, 10.893], [-1.548, 5.101, 10.855], [-4.752, 2.878, 10.911], [-2.485, 0.093, 11.969], [-2.726, -2.306, 12.693], [0.044, 0.03, 12.712], [-1.173, 3.946, 13.1], [-3.6, 1.482, 13.664], [-4.043, -1.0, 14.1], [-1.196, 1.345, 14.254], [-2.952, 3.551, 14.677], [-5.724, 1.26, 14.832], [-4.262, -2.81, 15.62], [-1.918, -0.592, 15.492], [-4.469, -0.047, 16.39], [-1.774, 2.094, 16.519], [-1.992, 4.497, 17.292], [-4.255, 2.407, 17.138], [-4.662, -1.863, 17.919], [-2.492, 0.153, 17.764], [-2.504, -2.45, 18.87], [-0.088, 0.02, 18.351]]}}], "notes_on_the_results": {"notes": ["the search could add or remove atoms at the chemical potentials given, as if from a reservoir, and the interface energy includes what that gained; had the two crystals been their only source, with pure elements left over, the same cells would give 3.50 J/m², or less if those elements reacted in turn", "the learned potential has this contact's own cell up to 5% from r²SCAN's, so its choice of cells, and the strain energy that the interface energy rests on, are less sure"]}, "run_times": ["structure search with the learned potential PET-MAD (162 atoms): 1,212 s on 16 vCPUs (AMD EPYC).", "r²SCAN relaxation in our DFT code (162 atoms): 210 s on 16 vCPUs (AMD EPYC).", "r²SCAN single point in our DFT code (162 atoms): 569 s on 16 vCPUs (AMD EPYC)."]}